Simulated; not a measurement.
{"formula": "Ba3HfZr2O9", "space_group": "P-3m1", "property": "refractive index and optical absorption", "method": {"name": "r²SCAN by independent particles, moved to HSE06's gap, without excitons, local fields, phonons or spin–orbit coupling", "program": "dft", "known_error": "In our tests on 54 crystals with direct gaps over 1.2 eV, it missed the refractive index measured below the gap by 3% on average, while Abbe numbers were about a quarter too high, and absorption near the edge was often only half the measured."}, "notes": ["The remaining notes are on the crystal's structure and ground state.", "The gap in r²SCAN is typically 20 to 30% too narrow, by our tests."], "caution": "Some of these results are doubtful; see the notes after them.", "values": {"refractive_index_at_long_wavelengths": 2.03, "electronic_permittivity": 4.11, "refractive_index_at_589_nm": 2.07, "birefringence_at_long_wavelengths": 0.0, "birefringence_at_589_nm": 0.0, "abbe_number": 38, "onset_of_direct_absorption_at_1_per_μm_eV": 5.1, "onset_above_band_gap_eV": 0.27, "onset_of_direct_absorption_at_10_per_μm_eV": 5.68, "direct_absorption_at_589_nm_per_μm": 0, "efficiency_of_an_ideal_solar_cell_0.5_μm_thick_by_direct_absorption_percent": 0.0}, "structure": {"cell": {"a": 5.934, "c": 7.267}, "sites": [["Ba", "1a", 0, 0, 0], ["Ba", "2d", "1/3", "2/3", 0.3331], ["Hf", "1b", 0, 0, 0.5], ["Zr", "2d", "1/3", "2/3", 0.8323], ["O", "3e", 0.5, 0, 0], ["O", "6i", 0.166, 0.834, 0.6657]], "relaxed_in": "r²SCAN", "starting_structure": "a calculated one from the Alexandria database"}, "ground_state": {"method": "r²SCAN", "program": "dft", "energy_above_hull_meV_per_atom": 0, "magnetic_order": "none"}, "notes_on_the_results": {"notes": ["Every transition is moved up by 1.02 eV, which makes the least direct gap 5.07 eV, as in HSE06. The band gap in HSE06 is 4.83 eV, and without phonons nothing is absorbed between the two.", "The transition across r²SCAN's least direct gap, at Γ, is weak: its Kane energy 2|p|²/m is 0.81 eV, as a mean over polarisations (0.80 across c and 0.82 along c). Several states lie at each end, and the Kane energy is summed over those at one end. The first transition at that point whose mean Kane energy is 1 eV or more lies 0.81 eV higher.", "Up to 12 eV, the mean ε₂, smoothed, has peaks of 6.9 at 8.0 eV, 6.6 at 9.7 eV and 6.0 at 11.1 eV.", "Spin–orbit coupling, which is left out, narrows the least direct gap by 0.10 eV, and may move the onsets by as much.", "The onsets share the error of HSE06's gap. In our tests on crystals other than halides to which it gave 4 to 6 eV, HSE06 missed 14 measured band gaps by 0.4 eV on average, nearly always too narrow, and 28 edges of absorption by as much, either way."]}, "run_times": {"this_property": ["HSE06 single point with band energies (15 atoms, 36 k-points, bands at 2 k-points): 20 s on 16 vCPUs (AMD EPYC).", "r²SCAN single point with independent-particle optics, 2 runs (15 atoms, 100 k-points): 18 s (1 k-point for the optics, 57 empty bands) and 15 min (77 empty bands) on 4 vCPUs (AMD EPYC).", "Together these used 65 vCPU-minutes."]}}